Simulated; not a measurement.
{"formula": "Ba2BiFeS5", "space_group": "Pnma", "property": "sound speeds, the Debye temperature, and rough estimates of the thermal conductivity", "method": {"name": "Christoffel's equation for sound, starting from the crystal as relaxed in RPBE", "program": "dft", "run_in": "RPBE", "by_quantity": ["Debye temperature, longitudinal speed of sound, transverse speed of sound: RPBE, from the elastic constants"], "in_general": "The elastic constants, from strained cells in the ground state's own method, give the speeds and the Debye temperature. Cahill's model gives the conductivity of a glass, and Slack's formula a rough one for the crystal, with no scattering calculated and the anharmonicity guessed from Poisson's ratio. In our test on 51 measured crystals, with r²SCAN's elastic constants, Slack's was typically off by a factor of 2.6, either way. The ground state's own program gives the stresses. Our own scripts fit the elastic constants to them, and apply the published formulas."}, "values": {"longitudinal_sound_speed_of_a_polycrystal_in_km/s": 3.14, "shear_sound_speed_of_a_polycrystal_in_km/s": 1.83, "Debye_mean_of_the_sound_speeds_in_km/s": 2.02, "highest_sound_speed_in_any_direction_in_km/s": 3.42, "lowest_sound_speed_in_any_direction_in_km/s": 1.6, "acoustic_impedance_of_a_polycrystal_in_MRayl": 13.9, "Debye_temperature_from_the_elastic_constants_in_K": 195, "least_lattice_thermal_conductivity_at_300_K_by_Cahill's_model_in_W/(m_K)": 0.39, "lattice_thermal_conductivity_at_300_K_by_Slack's_formula_in_W/(m_K)": 0.8}, "structure": {"cell": {"a": 12.47, "b": 9.007, "c": 9.318}, "sites": [["Ba", "8d", 0.1752, 0.0066, 0.1192], ["Bi", "4c", 0.4811, 0.25, 0.9771], ["Fe", "4c", 0.4024, 0.25, 0.3215], ["S", "4c", 0.003, 0.25, 0.9816], ["S", "4c", 0.227, 0.25, 0.3794], ["S", "4c", 0.29, 0.25, 0.8735], ["S", "8d", 0.0589, 0.5457, 0.6801]], "relaxed_in": "RPBE", "starting_structure": "a measured one from the Crystallography Open Database"}, "notes_on_the_results": {"notes": ["Sound, from the elastic constants by the DFT code's RPBE: in a polycrystal 3.14 km/s lengthwise and 1.83 in shear, from a bulk modulus of 23.8 GPa, a shear modulus of 14.9 GPa and a density of 4.44 g/cm³. Its acoustic impedance is 13.9 MRayl.", "The three waves' speeds in km/s are 3.39, 1.71 and 1.68 along a; 3.35, 2.11 and 1.68 along b; 2.77, 2.11 and 1.71 along c. Over all directions they range from 1.60 to 3.42.", "Debye temperature: 195 K, from a mean speed of 2.02 km/s, which is over the single crystal's directions and weights the slowest waves most.", "Cahill's model gives 0.39 W/(m K) at 300 K for the conductivity that its lattice would have as a glass, which is roughly the least that it could have.", "Slack's formula gives 0.82 W/(m K) at 300 K, for 36 atoms in the primitive cell and a Grüneisen parameter of 1.46, which is only guessed from Poisson's ratio, 0.24. No scattering of phonons was calculated."]}, "run_times": {"this_calculation": ["RPBE relaxation in a fixed cell for the elastic constants, 9 runs (72 atoms, 32 k-points, spin-polarised): from 2.9 min (6 steps) to 10 min (5 steps) on 16 vCPUs, summing to 57 min.", "RPBE single point for the elastic constants (72 atoms, 32 k-points, spin-polarised): 86 s on 16 vCPUs (AMD EPYC).", "Together these used 16 vCPU-hours."]}}